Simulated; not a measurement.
{"formula": "AgPbScF6", "space_group": "P-31c", "property": "relaxed structure and formation energy", "method": {"name": "r²SCAN", "program": "dft", "known_error": "On oxides and halides in our tests, it missed measured formation enthalpies by 0.07 eV per atom and volumes by 1% on average. Its competing phases and elements may have used any of our builds. Put on one zero, their energies agreed within 0.13 meV per atom in nine of ten, but about one magnetic run in fifty ended in another state."}, "notes": ["A learned potential took the relaxation's first steps, and DFT finished it. No distortion of lower symmetry was looked for, except any that an order of spins or orbitals brings, so the crystal may be unstable against one.", "The values with spin–orbit coupling rest on a further run, with no atom moved. All the others leave it out. In our tests on four compounds of Pb, formation energies lay 0.12 eV per atom below measured enthalpies on average without the coupling, and 0.03 below with it.", "The hull is built from a list of measured and predicted phases of these elements, in the same method. Most of those were relaxed by a learned potential and then loosely by DFT, which in a few left the potential's cell as it was.", "In our tests the cohesive energies of 22 transition metals missed by 0.4 eV per atom on average, and a compound carries its elements' errors in proportion.", "Without spin–orbit coupling, which lowers free atoms of Tl, Pb, Bi and Po, the cohesive energy is too high.", "Our list of phases has no other structure of this formula, so none was compared.", "r²SCAN puts Cu's and Ag's filled d levels too high, so such a compound's gap is typically 1 to 2 eV too narrow, and can close.", "With spin–orbit coupling a gap in r²SCAN is usually too narrow, so it needn't be nearer the real one than the gap without."], "structure": {"cell": {"a": 5.876, "c": 9.986}, "sites": [["Ag", "2c", "1/3", "2/3", 0.25], ["Pb", "2b", 0, 0, 0], ["Sc", "2d", "2/3", "1/3", 0.25], ["F", "12i", 0.055, 0.3757, 0.6359]], "relaxed_in": "r²SCAN", "before_relaxation": {"source": "a calculated one from the Alexandria database", "space_group": "P-31c", "cell": {"a": 5.934, "c": 10.217}, "sites": [["Ag", "2c", "1/3", "2/3", 0.25], ["Pb", "2b", 0, 0, 0], ["Sc", "2d", "2/3", "1/3", 0.25], ["F", "12i", 0.0573, 0.3746, 0.6365]]}}, "values": {"formation_energy_eV_per_atom": -2.968, "energy_above_hull_meV_per_atom": 48, "cohesive_energy_eV_per_atom": 4.63, "band_gap_eV": 3.71, "gap_is_direct": false, "least_direct_gap_eV": 3.78, "density_g_per_cm3": 5.27, "volume_Å3_per_atom": 16.59, "magnetic_order": "none", "formation_energy_with_spin_orbit_eV_per_atom": -2.923, "band_gap_with_spin_orbit_eV": 3.41, "least_direct_gap_with_spin_orbit_eV": 3.45, "dimensions_of_bonding": 3, "is_polar": false, "nearest_neighbours_Å": {"Sc–F": 2.02, "Ag–F": 2.45, "Pb–F": 2.47}, "neighbours": {"Ag": "6 F at 2.45 Å [AgF₆ octahedron, angles 72 to 100°]", "Pb": "6 F at 2.47 Å [PbF₆ octahedron]", "Sc": "6 F at 2.02 Å [ScF₆ octahedron]", "F": "1 Sc at 2.02 Å, 1 Ag at 2.45 Å and 1 Pb at 2.47 Å"}, "shortest_distances_of_other_pairs_Å": {"Ag–Sc": 3.39}, "lowest_mixture_of_other_formulas": [{"formula": "Pb2ScF7", "space_group": "P2_1/c", "share_of_atoms": 0.556, "formation_energy_eV_per_atom": -3.252, "structure_is_by_analogy": true}, {"formula": "Ag2ScF5", "space_group": "Pnma", "share_of_atoms": 0.444, "formation_energy_eV_per_atom": -2.72, "structure_is_by_analogy": true}], "energy_above_that_mixture_meV_per_atom": 48}, "notes_on_the_results": {"notes": ["Through its 6 F, Ag shares edges with 3 Sc, and corners with 6 Pb. Through its 6 F, Pb shares corners with 6 Ag and 6 Sc. Through its 6 F, Sc shares edges with 3 Ag, and corners with 6 Pb.", "The formation energy is relative to fcc Ag, fcc Pb, hcp Sc (ferromagnetic in r²SCAN, unlike the real metal; the moments lower that metal by about 40 meV per Sc atom) and F₂ molecules.", "No moments survive from a start with parallel spins.", "The band gap is indirect, from a point near k = (0.66, −0.33, 0.45) to Γ. The least direct gap lies at Γ. Here k is in the reciprocal axes of the conventional cell."]}, "run_times": {"relaxation_and_ground_state": ["The learned potential PET-MAD, first guess at the structure, which DFT may not use (18 atoms): 14 s on 4 vCPUs (AMD EPYC).", "r²SCAN single point, 3 runs (18 atoms): from 12 s (32 k-points) to 20 s (196 k-points) on 4 vCPUs (Intel Xeon), summing to 50 s.", "r²SCAN relaxation (18 atoms, 48 k-points, 7 steps): 25 s on 4 vCPUs (Intel Xeon).", "r²SCAN single point with band energies (18 atoms, 48 k-points, bands at 51 k-points): 4 s on 16 vCPUs (AMD EPYC).", "r²SCAN single point with band energies, 2 runs (18 atoms, 48 k-points): 14 s (bands at 12 k-points) and 15 s (bands at 15 k-points) on 4 vCPUs (Intel Xeon).", "r²SCAN+SOC single point with band energies, 2 runs (18 atoms, 32 k-points): 6 s (with a search for the band edges over many further k-points) and 11 s (bands at 10 k-points) on 16 vCPUs.", "Together these used 13 vCPU-minutes."]}}